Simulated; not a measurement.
{"formula": "K3Sc2SbTe6", "space_group": "C2/m", "property": "effective masses", "method": {"name": "r²SCAN+rVV10 without spin–orbit coupling or phonons, as the bare bands' conductivity masses, averaged over each edge's carriers at 300 K", "program": "The DFT code and BoltzTraP2 26.3.1", "known_error": "In our tests against HSE06 with spin–orbit coupling, r²SCAN's mean masses were 8% off for the electrons of 12 semiconductors and 13% off for the holes of nine, which were mostly too light."}, "notes": ["A carrier's mass is the harmonic mean over directions.", "The distance to the next band is the least at one k-point, among the states within 0.1 eV of the edge.", "Spin–orbit coupling on its heavy atoms can change the masses markedly.", "Coordinates of k are in the reciprocal axes of the conventional cell.", "The remaining notes are on the crystal's structure and ground state.", "The gap in r²SCAN+rVV10 is typically 20 to 30% too narrow, by our tests.", "With spin–orbit coupling a gap in r²SCAN+rVV10 is usually too narrow, so it needn't be nearer the real one than the gap without."], "values": {"electron_mass_mₑ": 2.7, "electron_masses_by_direction_mₑ": {"at 9° from the normal to the ab plane": 1.8, "at 9° from a": 2.9, "along b": 5.4}, "electron_density_of_states_mass_mₑ": 4.2, "effective_density_of_conduction_states_at_300_K_per_cm3": 2.2e+20, "conduction_bottom_at": "zone-boundary point k = (0, 1, 0)", "distance_to_the_next_conduction_band_eV": 0.02, "hole_mass_mₑ": 0.98, "hole_masses_by_direction_mₑ": {"along a": 0.62, "along b": 0.74, "normal to the ab plane": 14}, "hole_density_of_states_mass_mₑ": 4.2, "effective_density_of_valence_states_at_300_K_per_cm3": 2.2e+20, "valence_top_at": "near k = (0.2, 0.01, −0.07)", "distance_to_the_next_valence_band_eV": 0.19}, "structure": {"cell": {"a": 7.535, "b": 13.063, "c": 8.437, "beta": 107.38}, "sites": [["K", "2a", 0, 0, 0], ["K", "4g", 0, 0.3368, 0], ["Sc", "4h", 0, 0.1671, 0.5], ["Sb", "2d", 0, 0.5, 0.5], ["Te", "4i", 0.2242, 0, 0.7012], ["Te", "8j", 0.2388, 0.3287, 0.7024]], "relaxed_in": "r²SCAN+rVV10", "starting_structure": "a calculated one from the Alexandria database"}, "ground_state": {"method": "r²SCAN+rVV10", "program": "dft", "energy_above_hull_meV_per_atom": 1, "magnetic_order": "none"}, "run_times": {"this_property": ["r²SCAN+rVV10 single point with band energies, 6 runs (12 atoms, 3×3×3 k-mesh): from 12 s (bands at 289 k-points) to 38 s (bands at 320 k-points) on 16 vCPUs, summing to 2.1 min.", "r²SCAN+rVV10 single point with band energies (12 atoms, 3×3×3 k-mesh, bands at 1 k-point): 14 s on 4 vCPUs (Intel Xeon).", "BoltzTraP2, band interpolation and Boltzmann transport (12 atoms, 10 bands, 698 irreducible k-points): 33 s on 4 vCPUs (Intel Xeon).", "Together these used 36 vCPU-minutes."]}}